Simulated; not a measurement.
{"film": "amorphous GeSe", "guest": "Ir", "charge": "+1", "method": "Plane-wave PAW DFT in our DFT code, at Γ, in fixed periodic cells with one added atom of the guest. Many starts were proposed by a learned potential, and r²SCAN found every structure here, with a cutoff of 330 eV, coarse grids and a held total spin. Energies are single points at those structures, with a free spin and the program's search for lower electronic states, in r²SCAN, r²SCAN+rVV10 and PBEsol at 570 eV, and in HSE06 and DD-PBE0 at 510 eV. (The cutoffs are smooth, and the program's warnings quote their upper ends, 10% higher.) Another method may prefer another site, spin or path than r²SCAN's. DD-PBE0 is PBE0 with 1/ε∞ of exact exchange, here 0.11. A full shell with a wide gap was tested for a magnetic state only in r²SCAN. There is no spin–orbit coupling, and no thermal or zero-point term. A cell's highest filled and lowest empty Kohn–Sham levels are given where they lie at the guest, shifted for its images, which can put them outside the gap.", "cells": "The film is modelled by 6 periodic cells, with no surface, which were chosen from 10 for a low energy and a wide gap. First a learned NEP potential quenched them from the melt at a median rate of about 0.5 K/ps under 0.3 GPa, and the learned PET-MAD-S 1.6 annealed those. r²SCAN, in an earlier build of our DFT code, then aged each by keeping whichever of over 100 local disturbances lowered it, and r²SCAN+rVV10 relaxed it to zero stress. This record uses 2 of them.", "check_against_measurements": "This film and charge haven't been checked. In the method's main check, which it missed, singly charged ions' barriers in SiO₂ and As₂Se₃ were about a quarter too low. Six looser comparisons were from 56% too low to 31% too high, and four disputed or doubtful measurements were missed by factors of 2 to 9.", "known_errors": "Cells' barriers scatter by a median 21% of their mean. A missed chain leaves a barrier too high, and a missed site too low. Searched twice as hard from another seed, 11 barriers under 2.8 eV moved by a mean of 7% (37% at worst). Higher ones are usually too high: 11 moved by a mean of 12% (39% at worst), mostly downwards. The RPA, at r²SCAN's structures, differed from 113 full shells' barriers by a mean of 4%, and VASP's r²SCAN from 14 barriers by 1%. In cells four times as large, 9 barriers at charge +1 moved by a mean of 1.4%, and 3 other saddles weren't found again. Real films have rarer and deeper traps, and other defects, than a few small cells do.", "film_alone": {"atoms_in_a_cell": {"Ge": 52, "Se": 52}, "density_g_per_cm3": 4.72, "r²SCAN_permittivity_at_Γ_as_a_median_of_three_cells": {"static": 15.19, "optical": 8.98}, "gap_at_Γ_eV": {"r²SCAN": 0.98, "r²SCAN+rVV10": 0.97, "PBEsol": 0.78, "HSE06": 1.33, "DD-PBE0": 1.3}}, "definitions": "A cell's barrier is the highest top on the lowest chain of hops found that takes the guest from its lowest site to a site at least 10 Å away, and counts from the lowest site. The search, in r²SCAN, pulled the guest from the low sites in many directions, ran elastic bands between some of them, converged the saddles that mattered, and relaxed to both sides of each. The other methods were run only at the first site and r²SCAN's one or two highest tops, so they can miss their own highest. It's that atom's own barrier, with no field and no other defect. The charge is the whole cell's, and the barrier has no correction for its images. The film's strain energy is that of its atoms as they stand, with the guest taken away, over the untouched film. Its lasting change compares the last site with the first, each emptied and relaxed. Two of the film's atoms count as bonded up to 0.33 Å over their covalent radii's sum, unless both are Si, Ge, B or P and they share two or more N, O or C neighbours. A bond is listed as broken or made only if their distance also changes by over 0.5 Å, and a metal's contacts with metals, Si or Ge aren't listed.", "this_charge's_mean_energy_over_the_stablest_at_mid-gap_eV": {"r²SCAN": 0.0, "HSE06": 0.0}, "mean_barrier_eV": {"r²SCAN": 2.62, "r²SCAN+rVV10": 2.62, "PBEsol": 2.43, "HSE06": 2.73, "DD-PBE0": 2.56}, "methods_spread_percent_of_r²SCAN's": 11, "methods_agree_on_the_cells'_order": true, "rates": {"about": "log₁₀ of the rate a second of such a move, from each method's mean barrier, with an assumed prefactor of 10¹³ a second, no field, and the film and the charge unchanged. An error of 0.2 eV is 1.5 powers of ten at 400 °C.", "100 °C": {"r²SCAN": -22.4, "r²SCAN+rVV10": -22.4, "PBEsol": -19.8, "HSE06": -23.9, "DD-PBE0": -21.6, "r²SCAN's_slowest_and_fastest_cells": [-28.4, -16.3]}, "400 °C": {"r²SCAN": -6.6, "r²SCAN+rVV10": -6.6, "PBEsol": -5.2, "HSE06": -7.4, "DD-PBE0": -6.2, "r²SCAN's_slowest_and_fastest_cells": [-9.9, -3.3]}}, "by_cell": {"cell 1": {"search": "9 paths that a learned potential proposed, 373 pulls (135 of them drawing together atoms of the film that had lost a bond) and 20 bands met 367 sites and 47 converged saddles, in 28,121 force calls, of which the last 7,827 gained little or nothing. It had gone on from a lower site that was found after it first ended.", "barrier_eV": {"r²SCAN": 3.06, "r²SCAN+rVV10": 3.05, "PBEsol": 2.64, "HSE06": 3.11, "DD-PBE0": 2.9}, "r²SCAN": {"lowest_site": {"film's_bonds_changed": {"broken": {"Ge–Se": 2}, "made": {"Ge–Se": 2}}, "neighbours_Å": "Ge 2.40, Ge 2.43, Ge 2.45, Ge 2.45, Se 2.57, Se 2.79", "guest's_Bader_charge_e": -0.47, "cell's_moment_μB": 0, "film's_strain_energy_eV": 2.44, "atoms_within_3.6_Å_of_the_guest_xyz": "Ge -0.65 0.03 -2.31; Ge -0.76 -2.29 -0.36; Ge -2.20 0.88 0.63; Ge 0.52 -0.12 2.39; Se 2.42 -0.78 -0.33; Se 0.80 2.67 -0.07"}, "highest_top": {"distance_from_the_lowest_site_Å": 2.7, "film's_bonds_changed_since_then": {"broken": {"Ge–Se": 4, "Ge–Ge": 1}, "made": {"Ge–Se": 4}}, "neighbours_Å": "Ge 2.37, Se 2.43, Ge 2.46, Ge 2.50, Se 2.58, Ge 3.12", "guest's_Bader_charge_e": -0.47, "cell's_moment_μB": 0, "film's_strain_energy_eV": 2.31, "atoms_within_3.6_Å_of_the_guest_xyz": "Ge -1.85 0.52 -1.38; Se 0.27 2.37 0.44; Ge -1.80 -0.11 1.68; Ge 2.42 -0.60 0.09; Se 0.13 -1.59 2.03; Ge 1.06 -0.76 -2.84"}, "hops": [{"top_eV": 3.06, "neighbours_at_the_top_Å": "Ge 2.37, Se 2.43, Ge 2.46, Ge 2.50, Se 2.58, Ge 3.12", "next_site_eV": 0.74, "neighbours_there_Å": "Ge 2.39, Se 2.40, Ge 2.45, Ge 2.47, Se 2.59, Se 2.64", "guest_moves_Å": 4.0, "film's_largest_move_Å": 1.7, "lesser_sites_passed": 12}, {"top_eV": 2.58, "top_is": "the highest point of a pull or a band, as no saddle converged", "neighbours_at_the_top_Å": "Ge 2.43, Ge 2.44, Se 2.48, Ge 2.54, Se 2.56, Se 2.58", "next_site_eV": 1.32, "neighbours_there_Å": "Ge 2.36, Ge 2.39, Se 2.44, Ge 2.44, Se 2.60, Se 2.74", "guest_moves_Å": 2.2, "film's_largest_move_Å": 1.9, "lesser_sites_passed": 2}, {"top_eV": 2.29, "neighbours_at_the_top_Å": "Ge 2.36, Se 2.46, Ge 2.46, Se 2.54, Se 2.64, Ge 2.71", "next_site_eV": 0.89, "neighbours_there_Å": "Ge 2.40, Ge 2.40, Se 2.44, Se 2.55, Se 2.56, Se 2.65", "guest_moves_Å": 0.9, "film's_largest_move_Å": 1.7, "lesser_sites_passed": 1}, {"top_eV": 2.2, "neighbours_at_the_top_Å": "Ge 2.36, Se 2.45, Se 2.48, Se 2.66, Se 2.70, Ge 2.89", "next_site_eV": 1.39, "neighbours_there_Å": "Ge 2.42, Ge 2.45, Se 2.45, Ge 2.46, Se 2.50, Se 3.03", "guest_moves_Å": 1.8, "film's_largest_move_Å": 1.0, "lesser_sites_passed": 2}, {"top_eV": 2.59, "neighbours_at_the_top_Å": "Ge 2.38, Se 2.44, Ge 2.57, Se 2.59, Ge 2.63, Se 2.66, Se 2.93", "next_site_eV": 1.65, "neighbours_there_Å": "Ge 2.44, Ge 2.45, Ge 2.45, Se 2.50, Se 2.50, Se 2.54", "guest_moves_Å": 4.2, "film's_largest_move_Å": 1.8, "lesser_sites_passed": 10}, {"top_eV": 2.84, "neighbours_at_the_top_Å": "Ge 2.43, Ge 2.46, Se 2.48, Ge 2.49, Se 2.53", "next_site_eV": 2.71, "neighbours_there_Å": "Ge 2.38, Ge 2.47, Ge 2.48, Se 2.53, Se 2.54, Se 2.74", "guest_moves_Å": 1.1, "film's_largest_move_Å": 0.9}], "film's_bonds_changed_at_the_end": {"broken": {"Ge–Se": 4}, "made": {"Ge–Se": 3}}, "lasting_change_in_the_film_eV": -0.17}}, "cell 2": {"search": "6 paths that a learned potential proposed, 451 pulls (182 of them drawing together atoms of the film that had lost a bond) and 17 bands met 316 sites and 55 converged saddles, in 26,288 force calls, of which the last 3,907 gained little or nothing.", "barrier_eV": {"r²SCAN": 2.17, "r²SCAN+rVV10": 2.19, "PBEsol": 2.22, "HSE06": 2.36, "DD-PBE0": 2.21}, "r²SCAN": {"lowest_site": {"film's_bonds_changed": {"broken": {"Ge–Se": 3, "Ge–Ge": 1}, "made": {"Ge–Se": 3}}, "neighbours_Å": "Ge 2.36, Ge 2.40, Ge 2.41, Se 2.54, Se 2.57, Se 2.61", "guest's_Bader_charge_e": -0.36, "cell's_moment_μB": 0, "film's_strain_energy_eV": 1.74, "atoms_within_3.6_Å_of_the_guest_xyz": "Ge -0.06 1.63 -1.70; Ge 1.85 1.10 1.06; Ge 1.40 -1.13 -1.61; Se -1.96 -1.23 -1.03; Se -0.02 -1.58 2.03; Se -1.37 1.68 1.46"}, "highest_top": {"distance_from_the_lowest_site_Å": 4.3, "film's_bonds_changed_since_then": {"broken": {"Ge–Se": 3}, "made": {"Ge–Se": 4}}, "neighbours_Å": "Ge 2.34, Ge 2.38, Se 2.46, Se 2.54, Ge 3.01", "guest's_Bader_charge_e": -0.33, "cell's_moment_μB": 0, "film's_strain_energy_eV": 1.21, "atoms_within_3.6_Å_of_the_guest_xyz": "Ge 1.23 1.86 -0.72; Ge 0.55 0.50 2.27; Se -1.37 -1.11 -1.72; Se 1.49 -1.91 0.74; Ge 2.22 -1.35 -1.51; Se -2.51 2.31 -0.13"}, "hops": [{"top_eV": 2.05, "neighbours_at_the_top_Å": "Ge 2.35, Ge 2.40, Se 2.42, Se 2.43, Se 2.49", "next_site_eV": 0.58, "neighbours_there_Å": "Ge 2.40, Ge 2.40, Ge 2.46, Se 2.47, Se 2.58, Se 2.58", "guest_moves_Å": 1.7, "film's_largest_move_Å": 1.6, "lesser_sites_passed": 1}, {"top_eV": 2.17, "neighbours_at_the_top_Å": "Ge 2.34, Ge 2.38, Se 2.46, Se 2.54, Ge 3.01", "next_site_eV": 1.22, "neighbours_there_Å": "Ge 2.36, Ge 2.48, Ge 2.48, Se 2.62, Se 2.63, Se 2.67", "guest_moves_Å": 3.2, "film's_largest_move_Å": 2.4, "lesser_sites_passed": 3}, {"top_eV": 2.16, "neighbours_at_the_top_Å": "Ge 2.35, Ge 2.37, Se 2.49, Ge 2.50, Se 2.68", "next_site_eV": 1.1, "neighbours_there_Å": "Ge 2.40, Ge 2.43, Ge 2.44, Se 2.52, Se 2.67, Se 2.79", "guest_moves_Å": 1.4, "film's_largest_move_Å": 2.0, "lesser_sites_passed": 2}, {"top_eV": 2.02, "neighbours_at_the_top_Å": "Ge 2.36, Ge 2.41, Ge 2.45, Se 2.50, Se 2.59, Se 2.86", "next_site_eV": 1.22, "neighbours_there_Å": "Ge 2.38, Ge 2.42, Se 2.48, Ge 2.49, Se 2.53, Se 2.56", "guest_moves_Å": 1.1, "film's_largest_move_Å": 1.0, "lesser_sites_passed": 1}, {"top_eV": 2.06, "neighbours_at_the_top_Å": "Ge 2.33, Se 2.37, Se 2.48, Ge 2.55, Ge 2.83, Se 2.94", "next_site_eV": 0.34, "neighbours_there_Å": "Ge 2.39, Ge 2.43, Ge 2.44, Se 2.49, Se 2.59, Se 2.62", "guest_moves_Å": 4.2, "film's_largest_move_Å": 1.2, "lesser_sites_passed": 9}, {"top_eV": 2.06, "neighbours_at_the_top_Å": "Ge 2.43, Ge 2.47, Se 2.48, Se 2.60, Se 2.63, Se 2.66", "next_site_eV": 0.68, "neighbours_there_Å": "Ge 2.37, Ge 2.42, Se 2.46, Se 2.52, Se 2.57", "guest_moves_Å": 2.9, "film's_largest_move_Å": 1.0, "lesser_sites_passed": 1}], "film's_bonds_changed_at_the_end": {"broken": {"Ge–Ge": 1, "Ge–Se": 10}, "made": {"Ge–Se": 9}}, "lasting_change_in_the_film_eV": -0.01}}}, "run_times": ["further relaxations at one charge, in r²SCAN at the searches' cutoff, in our DFT code, 2 runs (105 atoms): 173 to 184 s each on one H100.", "a stretch of the search for hops, in r²SCAN at the searches' cutoff, in our DFT code, 8 runs (105 atoms): 470 to 1,761 s each on one H100.", "searches for saddles and their ends with a learned potential, and not DFT, 6 runs (105 atoms): 285 to 695 s each on one shared H100.", "saddles from proposed paths, in r²SCAN at the searches' cutoff, in our DFT code, 3 runs (105 atoms): 197 to 291 s each on one H100.", "relaxations of the film with the guest taken out, in r²SCAN at the searches' cutoff, in our DFT code, 3 runs (104 atoms): 385 to 990 s each on 4 vCPUs (AMD EPYC 9755).", "single points in r²SCAN, with the search for lower states, in our DFT code, 9 runs (104 to 105 atoms): 222 to 2,605 s each on 8 vCPUs (AMD EPYC 9755).", "bands that could complete a lower chain, in r²SCAN at the searches' cutoff, in our DFT code, 3 runs (105 atoms): 30 to 99 s each on one H100.", "single points in r²SCAN, then r²SCAN+rVV10, then PBEsol, with the search for lower states, in our DFT code, 5 runs (105 atoms): 508 to 1,085 s each on 8 vCPUs (AMD EPYC 9755).", "single points in HSE06, then DD-PBE0, with the search for lower states, in our DFT code, 5 runs (105 atoms): 47 to 73 s each on one H100."]}